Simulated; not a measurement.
{"formula": "RbPtO2", "space_group": "Cmcm", "property": "orbital make-up of the electronic states", "method": {"name": "r²SCAN, with Löwdin's projections of the states", "program": "our DFT code", "known_error": "In our tests on 61 crystals, our DFT code and VASP agreed within 0.05 eV on a centre and 1 point on a share nine times in ten, but another choice of orbitals often changes a share by 10 to 60% of itself, and typically moves a centre by 0.1 eV, or by 0.3 for an early metal's d and 0.7 for a metal's p."}, "notes": ["Our DFT code projects the states on free atoms' orbitals, made orthogonal by Löwdin's method, and our own script averages over energy, so counts and shares are approximate.", "A shell's centre is the mean energy of the middle 80% of its filled states, over all its element's atoms, and its marks are the means around their 10% and 90% points. Its count includes its share of the bonds, so a formally empty shell has one too.", "What a shell has below the lowest energy that is counted, as in the 2s bands of N, O and F, is left out, so its count can be short.", "Energies are from the valence-band top, and states are counted down to −12 eV, or −17 for Rb 4p. A shell may have gaps between its marks, so its centre is a mean and needn't be a level. Weight in a distant band can pull a mark far out, and the centre too.", "The shares of the highest filled and the lowest empty state are means over any states that are degenerate with them. Those within 0.3 eV can differ, since a flatter band nearby can outweigh that state.", "The rest of the states lies in shells that aren't named, such as most elements' outer s, or in no orbital, as between the atoms. Most metals' empty p shells aren't projected on, so their neighbours' counts and shares take in part of that weight.", "These states are calculated without spin–orbit coupling, which would split Pt 5d and Rb 4p.", "The remaining notes are on the crystal's structure and ground state.", "r²SCAN can choose the wrong magnetic order, or give one to a crystal that really has none."], "caution": "The crystal's structure or ground state is in some doubt; see the notes after the results.", "structure": {"cell": {"a": 4.854, "b": 11.909, "c": 6.059}, "sites": [["Rb", "4c", 0, 0.1949, 0.25], ["Pt", "4c", 0, 0.4973, 0.25], ["O", "8f", 0, 0.3944, 0.5052]], "relaxed_in": "r²SCAN", "starting_structure": "a calculated one from the Alexandria database"}, "values": {"filled_shells": {"Rb 4p": {"electrons_per_atom": 6.0, "centre_eV": -10.41, "lower_mark_eV": -10.5, "upper_mark_eV": -10.3}, "Pt 5d": {"electrons_per_atom": 8.0, "centre_eV": -2.84, "lower_mark_eV": -6.3, "upper_mark_eV": -0.4}, "O 2p": {"electrons_per_atom": 4.9, "centre_eV": -3.71, "lower_mark_eV": -6.4, "upper_mark_eV": -0.7}}, "shares_within_0.3_eV_of_the_valence_band_top_percent": {"Pt 5d": 49, "O 2p": 48, "the rest": 3}, "shares_within_0.3_eV_of_the_conduction_band_bottom_percent": {"O 2p": 52, "Pt 5d": 45, "the rest": 3}, "shares_of_the_highest_filled_state_percent": {"O 2p": 51, "Pt 5d": 46, "the rest": 3}, "shares_of_the_lowest_empty_state_percent": {"O 2p": 51, "Pt 5d": 46, "the rest": 3}}, "ground_state": {"method": "r²SCAN", "program": "our DFT code", "energy_above_hull_meV_per_atom": 10, "magnetic_order": "antiferromagnetic"}, "notes_on_the_results": {"notes": ["The highest energy at which Rb 4p holds most of the states is −10.21 eV, and the next band begins 3.20 eV above that.", "The remaining notes are on the crystal's structure and ground state.", "In its magnetic order, a distortion strains the crystal by up to 0.7% and shifts atoms by up to 0.01 Å, which is averaged out in the structure that is given.", "Where a spin is spread over several atoms, as here, the gap in r²SCAN was typically about half of HSE06's in our tests."]}, "run_times": {"this_property": ["Our DFT code, r²SCAN single point with density of states (16 atoms, 80 k-points, 640-point k-mesh for the density of states, spin-polarised): 89 s on 16 vCPUs (AMD EPYC)."]}}